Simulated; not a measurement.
{"formula": "Ba4PoO6", "space_group": "R-3c", "property": "orbital make-up of the electronic states", "method": {"name": "r²SCAN, with Löwdin's projections of the states", "program": "our DFT code", "known_error": "In our tests on 61 crystals, our DFT code and VASP agreed within 0.05 eV on a centre and 1 point on a share nine times in ten, but another choice of orbitals often changes a share by 10 to 60% of itself, and typically moves a centre by 0.1 eV, or by 0.3 for an early metal's d and 0.7 for a metal's p."}, "notes": ["Our DFT code projects the states on free atoms' orbitals, made orthogonal by Löwdin's method, and our own script averages over energy, so counts and shares are approximate.", "A shell's centre is the mean energy of the middle 80% of its filled states, over all its element's atoms, and its marks are the means around their 10% and 90% points. Its count includes its share of the bonds, so a formally empty shell has one too.", "What a shell has below the lowest energy that is counted, as in the 2s bands of N, O and F, is left out, so its count can be short.", "Energies are from the valence-band top, and states are counted down to −12 eV, or −17 for Ba 5p. A shell may have gaps between its marks, so its centre is a mean and needn't be a level. Weight in a distant band can pull a mark far out, and the centre too.", "The shares of the highest filled and the lowest empty state are means over any states that are degenerate with them. Those within 0.3 eV can differ, since a flatter band nearby can outweigh that state.", "The rest of the states lies in shells that aren't named, such as most elements' outer s, or in no orbital, as between the atoms. Most metals' empty p shells aren't projected on, so their neighbours' counts and shares take in part of that weight.", "The empty d shell of Ba is projected on for the shares, and not for the counts.", "The d shell of Ba is wide enough to take in part of the neighbours' states, so its weight in the filled states can be too high.", "These states are calculated without spin–orbit coupling, which would split Ba 5p and Po 6p.", "The remaining notes are on the crystal's structure and ground state.", "Nearly all the compounds of Po from which the hull is built are copies of like elements' compounds, so a missing competing phase is likelier than usual.", "Without spin–orbit coupling, the gap in r²SCAN of a compound of Pb, Bi or Po can be far wider than the real one, as it is in PbTe and Bi₂Te₃.", "With spin–orbit coupling a gap in r²SCAN is usually too narrow, so it needn't be nearer the real one than the gap without."], "values": {"filled_shells": {"Ba 5p": {"electrons_per_atom": 5.9, "centre_eV": -11.89, "lower_mark_eV": -12.3, "upper_mark_eV": -11.2}, "Po 6p": {"electrons_per_atom": 1.8, "centre_eV": -4.45, "lower_mark_eV": -4.6, "upper_mark_eV": -4.2}, "O 2p": {"electrons_per_atom": 5.2, "centre_eV": -2.13, "lower_mark_eV": -3.9, "upper_mark_eV": -1.2}}, "shares_within_0.3_eV_of_the_valence_band_top_percent": {"O 2p": 75, "Ba 5d": 7, "the rest": 18}, "shares_within_0.3_eV_of_the_conduction_band_bottom_percent": {"Ba 5d": 67, "O 2p": 15, "Po 6p": 10, "the rest": 7}, "shares_of_the_highest_filled_state_percent": {"O 2p": 78, "Ba 5d": 5, "the rest": 17}, "shares_of_the_lowest_empty_state_percent": {"Ba 5d": 67, "O 2p": 16, "Po 6p": 11, "the rest": 7}}, "structure": {"cell": {"a": 10.622, "c": 13.024}, "sites": [["Ba", "6a", 0, 0, 0.25], ["Ba", "18e", 0.3581, 0, 0.25], ["Po", "6b", 0, 0, 0], ["O", "36f", 0.0274, 0.1867, 0.3972]], "relaxed_in": "r²SCAN", "starting_structure": "a guess, made by putting other elements into another crystal's structure, with its cell estimated from like compounds, by learned potentials and a fit to DFT's volumes"}, "ground_state": {"method": "r²SCAN", "program": "our DFT code", "energy_above_hull_meV_per_atom": 8, "magnetic_order": "none"}, "notes_on_the_results": {"notes": ["The highest energy at which Ba 5p holds most of the states is −11.25 eV, and the next band begins 6.40 eV above that."]}, "run_times": {"this_property": ["Our DFT code, r²SCAN single point with density of states, 2 runs (22 atoms, 4×4×4 k-mesh, 8×8×8 k-mesh for the density of states): 54 to 72 s each on 16 vCPUs (Intel Xeon).", "Of these, the runs added for the analysis of the shells (methods run: r²SCAN) used 19 vCPU-minutes.", "Of these, the runs added for the analysis of the band edges (methods run: r²SCAN) used 14 vCPU-minutes.", "A calculation may also rest on runs that weren't added for it."]}}